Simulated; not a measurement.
{"formula": "V4CrMn", "space_group": "P4/mmm", "property": "relaxed structure and formation energy", "method": {"name": "r²SCAN", "program": "dft", "known_error": "On magnetic metals in our tests, it missed measured formation enthalpies by 0.08 eV per atom and volumes by 2% on average. Its competing phases and elements may have used any of our builds. Put on one zero, their energies agreed within 0.13 meV per atom in nine of ten, but about one magnetic run in fifty ended in another state."}, "notes": ["A learned potential took the relaxation's first steps, and DFT finished it. No distortion of lower symmetry was looked for, except any that an order of spins or orbitals brings, so the crystal may be unstable against one.", "The hull is built from a list of measured and predicted phases of these elements, in the same method. Most of those were relaxed by a learned potential and then loosely by DFT, which in a few left the potential's cell as it was.", "In our tests the cohesive energies of 22 transition metals missed by 0.4 eV per atom on average, and a compound carries its elements' errors in proportion.", "The states at the Fermi level are averaged over about 0.1 eV.", "A label such as V1 counts that element's sites, in the structure's order.", "The formation energy is relative to bcc V, antiferromagnetic bcc Cr and antiferromagnetic δ-Mn (lower in r²SCAN than its usual form).", "Our list of phases has no other structure of this formula, so none was compared.", "r²SCAN puts the magnetic metals Cr, Fe and Co too low in energy beside many of their compounds, so one that has been made can seem unstable, most of all where that element is among its competing phases. In our tests, the formation energies of CoSb, Co₂P, Zr₂Co, HfCo₂, FeGe, FeSi and Cr₃Si lay about 0.1 to 0.2 eV per atom above measured ones, but those of Pt's alloys with Cr or Fe (CrPt₃, FePt, FePt₃ and Fe₃Pt) lay about as far below."], "caution": "Some of these results are doubtful; see the notes after them.", "structure": {"cell": {"a": 2.9, "c": 8.862}, "sites": [["V", "2g", 0, 0, 0.3406], ["V", "2h", 0.5, 0.5, 0.1614], ["Cr", "1a", 0, 0, 0], ["Mn", "1d", 0.5, 0.5, 0.5]], "relaxed_in": "r²SCAN", "before_relaxation": {"source": "a calculated one from the Alexandria database", "space_group": "P4/mmm", "cell": {"a": 2.908, "c": 8.9}, "sites": [["V", "2g", 0, 0, 0.3406], ["V", "2h", 0.5, 0.5, 0.1613], ["Cr", "1a", 0, 0, 0], ["Mn", "1d", 0.5, 0.5, 0.5]]}}, "values": {"formation_energy_eV_per_atom": -0.059, "energy_above_hull_meV_per_atom": 22, "cohesive_energy_eV_per_atom": 4.29, "band_gap_eV": 0.0, "states_at_fermi_level_per_eV_per_atom": 0.77, "unenhanced_sommerfeld_coefficient_mJ_per_K2_per_mol_of_atoms": 1.81, "density_g_per_cm3": 6.92, "volume_Å3_per_atom": 12.42, "magnetic_order": "ferrimagnetic", "kind_of_order_is_decided_in_this_method": false, "net_moment_μB_per_formula_unit": 0.41, "dimensions_of_bonding": 3, "is_polar": false, "nearest_neighbours_Å": {"V–Mn": 2.49, "V–Cr": 2.5}, "neighbours": {"V1": "4 Mn at 2.49 Å, 9 V (4 at 2.59, 1 at 2.82 and 4 at 2.90 Å) and 1 Cr at 3.02 Å", "V2": "4 Cr at 2.50 Å, 9 V (4 at 2.59, 1 at 2.86 and 4 at 2.90 Å) and 1 Mn at 3.00 Å", "Cr": "10 V (8 at 2.50 and 2 at 3.02 Å) and 4 Cr at 2.90 Å", "Mn": "10 V (8 at 2.49 and 2 at 3.00 Å) and 4 Mn at 2.90 Å"}, "lowest_mixture_of_other_formulas": [{"formula": "V2CrMn", "space_group": "Fm-3m", "share_of_atoms": 0.667, "formation_energy_eV_per_atom": -0.12, "structure_is_from": "the Materials Project"}, {"formula": "V", "share_of_atoms": 0.333}], "energy_above_that_mixture_meV_per_atom": 22}, "notes_on_the_results": {"notes": ["The relaxed crystal is itself among the listed phases, one from Alexandria.", "The magnetic order is undecided, since the lowest states are too close to rank with confidence. DFT often gives a metal weak moments that the real one lacks, so this one's may not be real."]}, "run_times": {"relaxation_and_ground_state": ["The learned potential PET-OMat, first guess at the structure, which DFT may not use (6 atoms): 10 s on 4 vCPUs (Intel Xeon).", "r²SCAN single point, 2 runs (6 atoms, spin-polarised): 29 s (128 k-points) and 44 s (384 k-points, light settings) on 4 vCPUs (Intel Xeon).", "r²SCAN relaxation, with its SCF unconverged (6 atoms, 486 k-points, spin-polarised): 2.5 min on 4 vCPUs (AMD EPYC).", "r²SCAN relaxation (6 atoms, 486 k-points, spin-polarised, 5 steps): 3.2 min on 16 vCPUs (AMD EPYC).", "r²SCAN single point, 43 runs: from 9 s (6 atoms, 432 k-points, light settings) to 43 s (6 atoms, 1,152 k-points, spin-polarised) on 4 vCPUs, summing to 15 min.", "r²SCAN single point, 4 runs (12 atoms, 200 k-points, spin-polarised, light settings): 6 to 11 s each on 16 vCPUs (AMD EPYC), summing to 34 s.", "r²SCAN relaxation, 6 runs (6 atoms): from 8 s (1,152 k-points, 4 steps) to 40 s (1,152 k-points, spin-polarised, 7 steps) on 16 vCPUs, summing to 2.1 min.", "r²SCAN relaxation (6 atoms, 486 k-points, 6 steps): 19 s on 4 vCPUs (Intel Xeon).", "r²SCAN single point with band energies (6 atoms, 1,152 k-points, bands at 256 k-points, spin-polarised): 16 s on 16 vCPUs (AMD EPYC).", "Together these used 3.0 vCPU-hours."]}}